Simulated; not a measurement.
{"step": "RuF5* → RuF4* + F*", "covered_by": "Cl*, 6 in the cell, or 6.2 a nm²", "face": "CsCl-type RuSi(110)", "about": "Part of a network of reactions for the thermal atomic layer deposition of RuSi on itself. The slab was cut from the crystal at rev-vdW-DF2's lattice (a = 2.931 Å), and is 6.3 Å thick, with its lowest 50% of atoms held and Ru and Si outermost. In rev-vdW-DF2 it had the lowest surface energy of 8 endings of 5 low-index faces that aren't polar, each in its smallest cell, at chemical potentials midway between those of the film's equilibria with its two neighbouring solids. In rev-vdW-DF2's tests of this slab with Cl, CO and an adatom, a finer k-mesh than the energies' moved an energy of adsorption by up to 0.03 eV (1.5%), a wider cell (where the site was the same) by 0.02 eV (1.1%), and more held layers by 0.04 eV (2.2%), where the percentages are of those energies' mean size. The film is taken to be this form of the crystal, though it may grow in another, or be amorphous.", "method": "Plane-wave PAW DFT in our DFT code. rev-vdW-DF2 made the structures and vibrations, from starts that learned potentials proposed, and r²SCAN+rVV10, optB88-vdW and RPBE are single points on those structures. optB88-vdW is close kin to rev-vdW-DF2, so their agreement shows little. RPBE has no dispersion, so it binds large fragments too weakly, to the slab and to each other. A star marks what is adsorbed. Energies are electronic, with no zero-point energy unless they say so. PET-MAD ran with D3 dispersion. The slab is Ru32Si32, with its lowest 32 atoms held, in a cell of 0.97 nm² by 22.5 Å, with a dipole correction. Its k-mesh is 2×2 shifted for structures and 3×3 for energies, which are extrapolated from a Gaussian smearing of 0.2 eV. Each energy had a search for lower electronic states. rev-vdW-DF2's also tested for a magnet, and the other methods have spin only where it found one. In a bond or a structure the slab's atoms are marked (s) and the layer's (l), and z is from the slab's highest atom under the layer alone. Atoms count as bonded within 1.22 times the sum of their covalent radii plus 0.1 Å, and hollows of different stacking aren't told apart. Wavenumbers are with the slab held still, so by the reduced mass the stretch of a bond to one of its atoms is too low, by up to about half where that atom is much the lighter. The layer is held still too, so the stretch of a heavy atom's bond to one of its light atoms can be several times too low. The layer's copies are spectators, and whatever the equation names is added to them. Every structure has that same count, which stay whole on the slab but are arranged anew, and its energy is taken against the layer alone, as its own search arranged it, which needn't be the lowest way. What is added can squeeze the spectators into the rest of a small cell, which can cost more than on a wide face at this coverage. Only a metal atom that is added, bare or in a complex, may bond to spectators, and not if one of its ligands is their like. Any other bond to one counts as another species, and so as another step. Whether such a layer would form, or last at a process's temperature, isn't tested here. Each reactant and product is at its lowest found, in a cell of its own with the whole layer. But RuF5* was sought by landing the free molecule, so a lower form may lie behind a barrier. A path may pass through such a form, and the values still count from the given one.", "the_layer_alone_in_rev-vdW-DF2": {"copies_by_their_bonds": {"Cl to 1 Ru and 1 Si": 4, "Cl to 2 Ru and 1 Si": 2}}, "search": "The learned potential PET-MAD began 18 scans and 40 guesses with the bonds half made, tried tops in 64 further arrangements of the spectators, and refined the lowest. DFT tried 2 of its lowest paths, and a lower one may exist. Moves between sites, of the spectators too, are taken to be faster than the step.", "known_errors": ["Against 15 barriers of small molecules on Ru, Rh, Ir and NiAl, derived from measurements (three are those of functionals that match molecular beams, one of them RPBE), the mean absolute error was 0.41 eV (46% of the mean size) in rev-vdW-DF2, 0.50 (55%) in r²SCAN+rVV10, 0.35 (39%) in optB88-vdW and 0.16 (18%) in RPBE. On average rev-vdW-DF2 put the 7 from the gas 0.56 eV (77%) too low, the 5 splittings on the surface 0.29 eV (31%) too low and the 3 recombinations 0.28 eV (22%) too high. In rev-vdW-DF2, 29 differences between them of over 0.2 eV (0.87 on average) were 58% off, and 86% had the right sign. So rev-vdW-DF2 missed our pass mark (0.2 eV and 25%, with differences under 50% off and 85% right in sign). RPBE met it. Trends between faces are barely tested. No measured case had a halogen, a precursor or a large ligand, or was on Mo or a silicide.", "In all 26 whole reactions that were checked against tabulated enthalpies (of metal halides, carbonyls and RuO₄), all four methods put the way from the gaseous precursor to the film too far uphill, by a mean 1.6 to 1.9 eV a molecule (47% to 57% of the mean size). Their spread doesn't show this error, and how it's shared among the steps is unknown.", "That check is of clean faces. Among spectators only two values were checked, water's binding among O on Ru and CO's barrier to burning among O on Rh (with 0.44 of a layer, against the measured 0.5), and the mean absolute error was 0.18 eV (20% of the mean size) in rev-vdW-DF2, 0.33 (37%) in r²SCAN+rVV10, 0.18 (21%) in optB88-vdW and 0.27 (30%) in RPBE. These are too few for a pass.", "A lower arrangement may exist. A fragment that is no step's reactant has seldom had such a start.", "Of 161 random states and tops on covered faces, a search twice as long from another seed found one lower by over 0.1 eV for 29 (18%), by 1.12 eV at most, and only a higher one for 25. It found one for 1 of the 2 that had none.", "In 14 random cases with no spin in the narrower cells, VASP's r²SCAN+rVV10 gave the saddles' heights over their two ends within 0.008 eV of this program's on average (1.0% of their mean size), and 0.04 eV at worst."], "outcome": "The top is a saddle that was converged on DFT's forces, with a negative curvature along its mode. DFT relaxations from its two sides gave the structures before and after it. Those could stop at 0.05 eV/Å, so either may be a shelf and no true minimum.", "top_above_the_reactants_eV": {"covered": {"rev-vdW-DF2": 0.03, "r²SCAN+rVV10": 0.03, "optB88-vdW": 0.04, "RPBE": 0.01, "range": "0.03 eV, of values near zero (0.01 eV without RPBE)"}, "clean": {"rev-vdW-DF2": 0.56, "r²SCAN+rVV10": 0.78, "optB88-vdW": 0.89, "RPBE": 0.99}}, "top_above_the_free_molecule_eV": {"covered": {"rev-vdW-DF2": -2.88, "r²SCAN+rVV10": -3.1, "optB88-vdW": -3.11, "RPBE": -0.66, "range": "2.45 eV, 101% of their mean size (0.23 eV without RPBE)", "signs": "agree"}, "clean": {"rev-vdW-DF2": -3.6, "r²SCAN+rVV10": -3.76, "optB88-vdW": -3.78, "RPBE": -2.17}}, "rise_of_the_top_from_the_clean_face_eV": {"rev-vdW-DF2": 0.71, "r²SCAN+rVV10": 0.66, "optB88-vdW": 0.67, "RPBE": 1.51, "range": "0.85 eV, 96% of their mean size (0.05 eV without RPBE)", "signs": "agree"}, "entrance": {"about": "A rough estimate of what it costs to get through the layer. PET-MAD pressed the molecule through the layer onto the slab and lifted it off in several ways, and DFT relaxed only the highest point of the lowest one or two, with the height of its centre held and springs that keep its bonds from stretching far, which can raise it. A point whose layer then moved by over 0.8 Å is passed over, so the easiest way in may be lower. It lay 2.8 Å from the slab. That is no saddle, it includes any rearranging of the layer, and the factor has no entropy. The layer moved by up to 0.7 Å in that relaxation, so a point further in may lie higher.", "above_the_free_molecule_eV": {"r²SCAN+rVV10": 0.4, "optB88-vdW": 0.02, "RPBE": 0.78, "signs": "too near zero to tell"}, "°C": [200, 300, 400], "log10_Boltzmann_factor": {"rev-vdW-DF2": [-1.7, -1.4, -1.2], "r²SCAN+rVV10": [-4.3, -3.5, -3.0], "optB88-vdW": [-0.2, -0.2, -0.1], "RPBE": [-8.3, -6.8, -5.8], "range": [8.1, 6.6, 5.7], "range_without_RPBE": [4.1, 3.3, 2.9]}}, "rates": {"about": "By transition-state theory, at kT/h over the highest in free energy of the top and the two sides, with no tunnelling, diffusion or count of equivalent paths. Where two fragments meet, a constant is per site, and is to be multiplied by both coverages. The adsorbate's atoms vibrate harmonically on a rigid slab, with imaginary modes and those under 50 cm⁻¹ raised to that, which understates the entropy of what is loosely bound. They leave out the layer's own vibrations and the entropy of its arrangements. The products apart have no energy here, so no rise to them is counted.", "°C": [200, 300, 400], "forward": {"rev-vdW-DF2_zero_point_change_to_the_top_eV": -0.01, "rev-vdW-DF2_prefactor_over_the_top_at_300_°C_per_s": "3.5e+12", "log10_rate_constant_per_s": {"rev-vdW-DF2": [12.2, 12.3, 12.3], "r²SCAN+rVV10": [12.3, 12.3, 12.4], "optB88-vdW": [12.2, 12.2, 12.3], "RPBE": [12.4, 12.5, 12.5], "range": [0.2, 0.3, 0.2], "range_without_RPBE": [0.1, 0.1, 0.1]}}, "from_the_gas": {"about": "Of an ideal gas that is trapped at every collision, and then either leaves or takes this step, on 15 sites a nm². It assumes a free way to where the path begins, which may be a ready hole in the layer, so the real chance may be orders of magnitude lower, as by the entrance's factor.", "collisions_per_site_and_s_at_10_Pa": [5800.0, 5200.0, 4800.0], "log10_chance_per_collision_if_the_way_in_is_free": {"rev-vdW-DF2": [0.0, 0.0, 0.0], "r²SCAN+rVV10": [0.0, 0.0, 0.0], "optB88-vdW": [0.0, 0.0, 0.0], "RPBE": [-0.5, -1.4, -2.1], "range": [0.5, 1.4, 2.1], "range_without_RPBE": [0.0, 0.0, 0.0]}}}, "in_rev-vdW-DF2": {"apart": {"RuF5*": "Ru to 2 Ru and 1 Si; F to 1 Ru (×2); F to 1 Si (×2)"}, "along_the_path": {"before": {"eV_against_the_top_on_the_structures_mesh": -0.03, "parting_Ru1–F2_Å": 2.34, "bonded": "Ru to 2 Ru and 1 Si; F to 1 Si (×2); F to 1 Ru (×2)"}, "top": {"eV_against_the_top_on_the_structures_mesh": 0.0, "parting_Ru1–F2_Å": 2.77, "bonded": "Ru to 2 Ru and 1 Si; F to 1 Si (×2); F to 1 Ru (×2)"}, "after": {"eV_against_the_top_on_the_structures_mesh": -0.05, "parting_Ru1–F2_Å": 3.15, "bonded": "Ru to 2 Ru and 2 Si; F to 1 Si (×2); F to 1 Ru (×2)"}}, "at_the_top": {"bonds_to_the_slab_Å": {"Ru1–Si(s)": [2.36], "Ru1–Ru(s)": [2.76, 2.85], "F2–Si(s)": [1.65], "F3–Si(s)": [1.76], "F4–Ru(s)": [2.14], "F5–Ru(s)": [2.16]}, "own_bonds_Å": {"Ru1–F3": 2.18, "Ru1–F4": 1.96, "Ru1–F5": 1.94, "Ru1–F6": 1.88}, "bader_charge_e": -2.22, "bader_charges_e": {"Ru1": 1.07, "F2": -0.84, "F3": -0.8, "F4": -0.56, "F5": -0.56, "F6": -0.53}, "work_function_eV": {"the_layer_alone": 5.64, "with_it": 6.33}, "wavenumbers_cm-1": "16 97 114 151 163 171 181 223 229 256 299 316 327 421 517 533 561 610", "to_the_nearest_spectators_Å": ["F3–Cl(l) 2.79", "F5–Cl(l) 2.79", "F4–Cl(l) 2.98"], "structure_Å": "Ru1 0.00 0.00 1.85; F2 2.34 1.47 1.77; F3 -0.03 -2.17 1.99; F4 -0.26 1.94 1.94; F5 -1.94 -0.10 1.89; F6 0.73 -0.09 3.59; Si(s) 0.83 -0.52 -0.29; Ru(s) -1.75 -0.50 -0.22; Ru(s) -0.20 1.97 -0.20; Si(s) 2.37 1.90 0.17; Si(s) -0.96 -2.77 0.62; Cl(l) -2.71 -2.96 2.09; Cl(l) -4.70 0.35 1.79; Cl(l) -2.09 4.29 1.86"}}, "doubts": ["Some of these results are doubtful; see the notes after them."], "notes_on_the_results": {"doubts": ["RuF5*, with the layer, moves an atom of the slab by about 0.88 Å, so it doesn't simply lie on the face as that was cut.", "In rev-vdW-DF2 2 of 5 starts of RuF5* didn't stay as they were. The lowest of those became RuF4* + F*, 0.17 eV below the given state, which may be short-lived.", "In rev-vdW-DF2 1 of 5 starts of RuF5* on the clean face didn't stay as they were. The lowest of those became RuF4* + F*, 0.22 eV below the given state, which may be short-lived.", "On a rigid slab the saddle has no imaginary mode, so its lowest one is left out of the rates.", "The top, with the layer, moves an atom of the slab by about 0.86 Å, so it doesn't simply lie on the face as that was cut."]}, "run_times": ["a search for a fragment's layers with the learned potential PET-MAD (80 atoms): 1,948 s on 16 vCPUs (AMD EPYC).", "anneals by molecular dynamics, and relaxations with a learned potential, and not DFT (70 atoms): 118 s on one shared H100.", "relaxations with a learned potential, and not DFT (70 atoms): 1 s on one shared H100.", "rev-vdW-DF2 relaxation of a slab in our DFT code, 5 runs (70 atoms): 57 to 242 s each on 16 vCPUs (AMD EPYC, Intel Xeon).", "rev-vdW-DF2 single point on a slab in our DFT code, with a search for lower electronic states, 3 runs (70 to 76 atoms): 21 to 288 s each on 16 vCPUs (AMD EPYC, Intel Xeon).", "a search for a fragment's poses with the learned potential PET-MAD (70 atoms): 726 s on 16 vCPUs (Intel Xeon).", "a search for a step's saddles with the learned potential PET-MAD, 2 runs (70 to 76 atoms): 790 to 859 s each on 16 vCPUs (AMD EPYC, Intel Xeon).", "a search for a fragment's poses among spectators with the learned potential PET-MAD (76 atoms): 471 s on 16 vCPUs (AMD EPYC).", "rev-vdW-DF2 search for a saddle and its ends in our DFT code, with the learned potential PET-MAD choosing the steps (76 atoms): 238 s on 16 vCPUs (AMD EPYC).", "r²SCAN+rVV10 single point on a slab in our DFT code, with a search for lower electronic states, 2 runs (70 to 76 atoms): 99 to 102 s each on 16 vCPUs (AMD EPYC).", "optB88-vdW single point on a slab in our DFT code, with a search for lower electronic states, 2 runs (70 to 76 atoms): 43 to 44 s each on 16 vCPUs (AMD EPYC, Intel Xeon).", "RPBE single point on a slab in our DFT code, with a search for lower electronic states, 2 runs (70 to 76 atoms): 31 to 46 s each on 16 vCPUs (AMD EPYC, Intel Xeon).", "rev-vdW-DF2 force constants of an adsorbate by finite differences in our DFT code (76 atoms): 732 s on 16 vCPUs (Intel Xeon)."]}